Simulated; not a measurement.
{"formula": "Ba8AuAs5", "space_group": "I-4", "property": "orbital make-up of the electronic states", "method": {"name": "r²SCAN+rVV10, with Löwdin's projections of the states", "program": "our DFT code", "known_error": "In our tests on 61 crystals, our DFT code and VASP agreed within 0.05 eV on a centre and 1 point on a share nine times in ten, but another choice of orbitals often changes a share by 10 to 60% of itself, and typically moves a centre by 0.1 eV, or by 0.3 for an early metal's d and 0.7 for a metal's p."}, "notes": ["Our DFT code projects the states on free atoms' orbitals, made orthogonal by Löwdin's method, and our own script averages over energy, so counts and shares are approximate.", "A shell's centre is the mean energy of the middle 80% of its filled states, over all its element's atoms, and its marks are the means around their 10% and 90% points. Its count includes its share of the bonds, so a formally empty shell has one too.", "Energies are from the valence-band top, and states are counted down to −12 eV, or −17 for Ba 5p, As 4s and As 4p. A shell may have gaps between its marks, so its centre is a mean and needn't be a level. Weight in a distant band can pull a mark far out, and the centre too.", "The shares of the highest filled and the lowest empty state are means over any states that are degenerate with them. Those within 0.3 eV can differ, since a flatter band nearby can outweigh that state.", "The rest of the states lies in shells that aren't named, such as most elements' outer s, or in no orbital, as between the atoms. Most metals' empty p shells aren't projected on, so their neighbours' counts and shares take in part of that weight.", "The empty d shell of Ba is projected on for the shares, and not for the counts.", "The d shell of Ba is wide enough to take in part of the neighbours' states, so its weight in the filled states can be too high.", "These states are calculated without spin–orbit coupling, which would split Au 5d and Ba 5p.", "The remaining notes are on the crystal's structure and ground state.", "With spin–orbit coupling a gap in r²SCAN+rVV10 is usually too narrow, so it needn't be nearer the real one than the gap without."], "caution": "The crystal's structure or ground state is in some doubt; see the notes after the results.", "structure": {"cell": {"a": 9.951, "c": 9.873}, "sites": [["Ba", "8g", 0.0687, 0.1861, 0.3129], ["Ba", "8g", 0.0776, 0.3315, 0.9444], ["Au", "2a", 0, 0, 0], ["As", "2c", 0, 0.5, 0.25], ["As", "8g", 0.13, 0.2536, 0.6265]], "relaxed_in": "r²SCAN+rVV10", "starting_structure": "a calculated one from the Alexandria database"}, "values": {"filled_shells": {"Ba 5p": {"electrons_per_atom": 6.0, "centre_eV": -13.09, "lower_mark_eV": -13.6, "upper_mark_eV": -12.6}, "Au 5d": {"electrons_per_atom": 9.9, "centre_eV": -4.06, "lower_mark_eV": -4.1, "upper_mark_eV": -4.0}, "As 4s": {"electrons_per_atom": 1.8, "centre_eV": -8.69, "lower_mark_eV": -9.7, "upper_mark_eV": -8.5}, "As 4p": {"electrons_per_atom": 4.9, "centre_eV": -0.74, "lower_mark_eV": -1.5, "upper_mark_eV": -0.2}}, "shares_within_0.3_eV_of_the_valence_band_top_percent": {"As 4p": 73, "Ba 5d": 21, "the rest": 5}, "shares_within_0.3_eV_of_the_conduction_band_bottom_percent": {"Ba 5d": 69, "As 4p": 7, "As 4s": 1, "the rest": 22}, "shares_of_the_highest_filled_state_percent": {"As 4p": 78, "Ba 5d": 16, "the rest": 6}, "shares_of_the_lowest_empty_state_percent": {"Ba 5d": 78, "As 4s": 1, "As 4p": 1, "the rest": 20}}, "ground_state": {"method": "r²SCAN+rVV10", "program": "our DFT code", "energy_above_hull_meV_per_atom": 0, "magnetic_order": "none"}, "notes_on_the_results": {"notes": ["The highest energy at which Ba 5p holds most of the states is −12.69 eV, and the next band begins 3.55 eV above that.", "The remaining notes are on the crystal's structure and ground state.", "At its size, the gap in r²SCAN+rVV10 is typically 20 to 40% too narrow, by our tests, and can be under half the real one."]}, "run_times": {"this_property": ["Our DFT code, r²SCAN+rVV10 single point with density of states, 2 runs (14 atoms, 4×4×4 k-mesh, 8×8×8 k-mesh for the density of states): 68 to 75 s each on 16 vCPUs (AMD EPYC).", "Of these, the runs added for the analysis of the shells (methods run: r²SCAN+rVV10) used 20 vCPU-minutes.", "Of these, the runs added for the analysis of the band edges (methods run: r²SCAN+rVV10) used 18 vCPU-minutes.", "A calculation may also rest on runs that weren't added for it."]}}